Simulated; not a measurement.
{"formula": "Ce6Mg23Ge", "space_group": "Fm-3m", "property": "optical response and colour of a metal", "method": {"name": "r²SCAN", "program": "dft", "known_error": "In our tests on 21 metals, its reflectance near 633 nm missed the measured one by 4 percentage points in the median, but by 19 to 28 in copper, TiN and AuAl₂, and in an earlier test by 38 in VN."}, "notes": ["The spectrum is that of independent particles, without local fields or spin–orbit coupling. The free electrons' damping isn't calculated, but taken as 0.1 eV. The transitions between bands are smeared by 0.1 eV, and their lifetimes, which would smooth peaks and dips, are left out.", "A reflectance is a flat surface's at normal incidence, and the colour is that of its mirror reflection in daylight. They and ε are means over polarisations. The film is free-standing and has that mean ε, and the sunlight is AM1.5G. The sphere is far smaller than the wavelength, and a value for a range is a mean over photon energy. The dip is the lowest clear local minimum from 390 to 750 nm, and its place is only rough.", "The lowest plasmon is taken as the first energy at which ε₁ rises through zero with an ε₂ under 2, or under 5 if that zero is sharp. The strongest peak of energy loss can lie far higher. Over 8 eV ε₁ often grazes zero, so the plasmon can be many eV wide, and another zero could have counted. Its energy hasn't been tested against measurement.", "The remaining notes are on the crystal's structure and ground state.", "r²SCAN leaves the 4f electron of trivalent Ce at the Fermi level, which can make an insulator a metal. A partly filled 4f shell has several states in r²SCAN, and a calculation can end in one that is up to 0.1 eV per atom above the lowest.", "r²SCAN can give a metal moments that are too large, or that the real one lacks, and can choose the wrong order."], "caution": "Some of these results are doubtful; see the notes after them.", "values": {"unscreened_plasma_energy_of_free_electrons_eV": 2.02, "lowest_plasmon_eV": 11.2, "interband_onset_eV": null, "reflectance_percent": {"450 nm": 63, "550 nm": 59, "633 nm": 61, "650 nm": 61}, "permittivity_at_633_nm": {"ε1": -6.9, "ε2": 18}, "dip_in_reflectance": {"wavelength_nm": 580, "reflectance_percent": 58}, "interband_ε2": {"0.5 eV": 86, "0.75 eV": 81, "1 eV": 47, "1.25 eV": 35, "1.5 eV": 27, "2 eV": 17, "3 eV": 11, "5 eV": 2.9}, "plasmonic_quality_−ε1/ε2_at_633_nm": 0.39, "colour_CIELAB": {"L*": 82, "a*": 1, "b*": -3, "C*": 3}, "sunlight_absorbed_by_an_opaque_piece_percent": 34, "daylight_through_a_10_nm_film_percent": 24, "absorption_of_a_small_sphere_in_water_um2_per_um3": {"400 to 700 nm": 16, "700 to 1350 nm": 4.5}, "mean_interband_ε2_from_800_to_2500_nm": 54}, "structure": {"cell": {"a": 14.582}, "sites": [["Ce", "24e", 0.2947, 0, 0], ["Mg", "4a", 0, 0, 0], ["Mg", "24d", 0, 0.25, 0.25], ["Mg", "32f", 0.1222, 0.1222, 0.1222], ["Mg", "32f", 0.3284, 0.3284, 0.3284], ["Ge", "4b", 0.5, 0.5, 0.5]], "relaxed_in": "r²SCAN", "starting_structure": "a measured one from the Crystallography Open Database"}, "ground_state": {"method": "r²SCAN", "program": "dft", "energy_above_hull_meV_per_atom": 0, "magnetic_order": "ferrimagnetic", "kind_of_order_is_decided_in_this_method": false}, "notes_on_the_results": {"notes": ["The mean ε₁ first rises through zero at 0.34 eV, but with an ε₂ of 108 that is too damped to count as a plasmon. The lowest zero that is sharp, or has little loss, is the plasmon at 11.20 eV.", "The mean ε₂ of the transitions between bands is already over 1 at 0.3 eV, the lowest energy that is looked at, so no onset is given. A clear window, in which it stays under 1 just above the plasmon, is looked for only where the plasmon lies under 5 eV.", "The absorption of a small sphere of it in water has no strong, clear peak between 0.5 and 5 eV, but rises to 183 μm² per μm³ by 5 eV. The sphere's plasmon needs ε₁ near −3.5 and a small ε₂.", "These are the figures of the magnetic order that is given, and can change much with that order. The plasma energy and colour can be far off if the moments are false. Correlation, which makes the electrons of a narrow f band heavier, is left out, so the real plasma energies are probably lower. Its magnetic order, with its orbitals, has less symmetry than the structure, and so adds to any difference between polarisations. Domains, or warmth, would average that part out. r²SCAN misplaces the f levels of Ce, so the transitions from or to them are unreliable.", "The remaining notes are on the crystal's structure and ground state.", "The magnetic order is undecided, since the lowest states are too close to rank with confidence."]}, "run_times": {"this_property": ["r²SCAN single point with independent-particle optics (30 atoms, 128 k-points, 284 empty bands, k·p interpolation between the k-points, spin-polarised): 1.9 h on 16 vCPUs (AMD EPYC)."]}}